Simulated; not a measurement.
{"formula": "La6Mg23Sb", "space_group": "Fm-3m", "property": "core-level shift in X-ray photoemission", "of": {"line": "La 3d", "reference": "fcc lanthanum, in space group 225"}, "method": {"name": "r²SCAN without spin–orbit coupling, with a core electron lifted to the Fermi level on one atom in a supercell of 30 atoms, and the valence electrons relaxed (ΔSCF). Our own script subtracts the reference crystal's result", "program": "VASP 6.6.1", "known_error": "We have set no line of La against a measurement, and it may miss by more than other elements' did. In our tests on 43 lines of metals it missed the measured shifts by 0.3 eV on average, and Pd's and Pt's in intermetallics were about 0.6 too high."}, "notes": ["A real line of La is often split, since a hole can change the filling of the f shell or couple to it, and this gives only one energy for it. The shell needn't screen the hole here as it does in the reference, which can itself shift the line by 1 eV or more. In our tests, a second code's shift was 0.7 eV lower than VASP's for La in LaN, and 1.2 for Ce in CeO₂.", "A positive shift is a higher binding energy than the reference's. The initial-state part is from the level's depth in the ground state, and the screening part is positive where the hole is screened less well than in the reference. Satellites, vibrations and surfaces are left out.", "The level's depth is from the crystal's own cell, and the screening part from two runs of the supercell with the same settings, with the hole and without. There the hole's atom is a species of its own, and the others may have softer PAW files.", "The reference was calculated at its structure as relaxed in r²SCAN."], "values": {"binding_energy_shift_eV": 0.29, "initial_state_part_eV": 0.48, "screening_part_eV": -0.2, "counted_from": "the Fermi level", "reference_counted_from": "the Fermi level"}, "structure": {"cell": {"a": 14.712}, "sites": [["La", "24e", 0.2832, 0, 0], ["Mg", "4a", 0, 0, 0], ["Mg", "24d", 0, 0.25, 0.25], ["Mg", "32f", 0.1239, 0.1239, 0.1239], ["Mg", "32f", 0.328, 0.328, 0.328], ["Sb", "4b", 0.5, 0.5, 0.5]], "relaxed_in": "r²SCAN", "starting_structure": "a measured one from the Crystallography Open Database"}, "ground_state": {"method": "r²SCAN", "program": "our DFT code", "energy_above_hull_meV_per_atom": 0, "magnetic_order": "none"}, "notes_on_the_results": {"notes": ["Only the shift is given, since we have no measured line of the reference to set a scale."]}, "run_times": {"this_property": ["VASP, r²SCAN ground state with its core levels, 2 runs: 25 s (1 atom, 18×18×18 k-mesh) and 7.5 min (30 atoms, 5×5×5 k-mesh) on 16 vCPUs (AMD EPYC).", "VASP, r²SCAN ΔSCF core-level binding energy from a ground state and a core-hole run, 2 runs (3×3×3 k-mesh): 32 min (27 atoms) and 61 min (30 atoms) on 16 vCPUs (AMD EPYC).", "Together these used 27 vCPU-hours.", "Its runs, timed or not, include those on its reference."]}}